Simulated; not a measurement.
{"formula": "CsAlThSe4", "space_group": "P2_1/m", "property": "Bader charges", "method": {"name": "r²SCAN+rVV10, with Bader's analysis of the density", "program": "our DFT code", "known_error": "In our tests on over 100 crystals, our DFT code's and VASP's mean charges of an element differed by 0.01 e in the median, and by about 0.3 e at most, in perchlorates, where our DFT code's match a calculation with all the electrons."}, "notes": ["Sites are numbered by element in the order of the structure's list, and are given only where an element's atoms differ by 0.05 e or more.", "A Bader charge is not an oxidation state: in a salt it's usually smaller, and in an alloy it also counts how the atoms share the space.", "Our own script averages the atoms' charges, and gives any maximum of the density on a bond between two like atoms of a non-metal or metalloid to those atoms.", "The values leave out spin–orbit coupling.", "The remaining notes are on the crystal's structure and ground state.", "The gap in r²SCAN+rVV10 is typically 20 to 30% too narrow, by our tests."], "structure": {"cell": {"a": 6.768, "b": 6.989, "c": 9.749, "beta": 109.74}, "sites": [["Cs", "2e", 0.2497, 0.25, 0.4435], ["Al", "2e", 0.717, 0.25, 0.8308], ["Th", "2e", 0.2678, 0.25, 0.9481], ["Se", "2e", 0.9137, 0.25, 0.674], ["Se", "2e", 0.9378, 0.25, 0.0775], ["Se", "4f", 0.4771, 0.5099, 0.7977]], "relaxed_in": "r²SCAN+rVV10", "starting_structure": "a calculated one from the Alexandria database"}, "values": {"mean_charges_e": {"Cs": 0.82, "Al": 2.23, "Th": 2.27, "Se": -1.33}, "charges_of_unlike_sites_e": {"Se1": -1.37, "Se2": -1.34, "Se3": -1.31}, "mean_basin_volumes_Å3": {"Cs": 38.9, "Al": 5.7, "Th": 22.2, "Se": 37.4}}, "ground_state": {"method": "r²SCAN+rVV10", "program": "our DFT code", "energy_above_hull_meV_per_atom": 23, "magnetic_order": "none"}, "run_times": {"this_property": ["Our DFT code, r²SCAN+rVV10 single point with Bader charges (14 atoms, 90 k-points): 13 s on 16 vCPUs (AMD EPYC)."]}}